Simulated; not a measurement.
{"formula": "Li2PbPdCl8", "space_group": "P-1", "property": "orbital make-up of the electronic states", "method": {"name": "r²SCAN+rVV10, with Löwdin's projections of the states", "program": "our DFT code", "known_error": "In our tests on 61 crystals, our DFT code and VASP agreed within 0.05 eV on a centre and 1 point on a share nine times in ten, but another choice of orbitals often changes a share by 10 to 60% of itself, and typically moves a centre by 0.1 eV, or by 0.3 for an early metal's d and 0.7 for a metal's p."}, "notes": ["Our DFT code projects the states on free atoms' orbitals, made orthogonal by Löwdin's method, and our own script averages over energy, so counts and shares are approximate.", "A shell's centre is the mean energy of the middle 80% of its filled states, over all its element's atoms, and its marks are the means around their 10% and 90% points. Its count includes its share of the bonds, so a formally empty shell has one too.", "Energies are from the valence-band top, and states are counted down to −12 eV, or −17 for Pb 6s, Pb 6p and Cl 3p. A shell may have gaps between its marks, so its centre is a mean and needn't be a level. Weight in a distant band can pull a mark far out, and the centre too.", "The shares of the highest filled and the lowest empty state are means over any states that are degenerate with them. Those within 0.3 eV can differ, since a flatter band nearby can outweigh that state.", "The rest of the states lies in shells that aren't named, such as most elements' outer s, or in no orbital, as between the atoms. Most metals' empty p shells aren't projected on, so their neighbours' counts and shares take in part of that weight.", "These states are calculated without spin–orbit coupling, which would split Pb 6p."], "caution": "The crystal's structure or ground state is in some doubt; see the notes after the results.", "values": {"filled_shells": {"Pb 6s": {"electrons_per_atom": 2.0, "centre_eV": -6.06, "lower_mark_eV": -7.3, "upper_mark_eV": -0.4}, "Pb 6p": {"electrons_per_atom": 1.2, "centre_eV": null, "lower_mark_eV": null, "upper_mark_eV": -1.5}, "Pd 4d": {"electrons_per_atom": 8.3, "centre_eV": -3.99, "lower_mark_eV": -5.2, "upper_mark_eV": -1.3}, "Cl 3p": {"electrons_per_atom": 5.4, "centre_eV": -1.91, "lower_mark_eV": -4.3, "upper_mark_eV": -0.5}}, "shares_within_0.3_eV_of_the_valence_band_top_percent": {"Cl 3p": 83, "Pb 6s": 12, "Pd 4d": 3, "the rest": 1}, "shares_within_0.3_eV_of_the_conduction_band_bottom_percent": {"Cl 3p": 59, "Pd 4d": 35, "Pb 6p": 2, "the rest": 5}, "shares_of_the_highest_filled_state_percent": {"Cl 3p": 87, "Pb 6s": 12, "Pd 4d": 1, "the rest": 1}, "shares_of_the_lowest_empty_state_percent": {"Cl 3p": 53, "Pd 4d": 36, "Pb 6p": 4, "the rest": 6}}, "structure": {"cell": {"a": 6.164, "b": 6.264, "c": 7.896, "alpha": 68.24, "beta": 83.4, "gamma": 81.19}, "sites": [["Li", "2i", 0.478, 0.5062, 0.795], ["Pb", "1a", 0, 0, 0], ["Pd", "1g", 0, 0.5, 0.5], ["Cl", "2i", 0.0705, 0.498, 0.7858], ["Cl", "2i", 0.1599, 0.8431, 0.3639], ["Cl", "2i", 0.3392, 0.2839, 0.4901], ["Cl", "2i", 0.4289, 0.7935, 0.9283]], "relaxed_in": "r²SCAN+rVV10", "starting_structure": "a calculated one from the Alexandria database"}, "ground_state": {"method": "r²SCAN+rVV10", "program": "our DFT code", "energy_above_hull_meV_per_atom": 76, "magnetic_order": "none"}, "notes_on_the_results": {"notes": ["Part of Pb 6p lies far down, among the s bands, which pull its lower mark down to −14.3 eV, and can pull its centre too, which comes out at −4.21 eV, so neither is given as a value.", "The remaining notes are on the crystal's structure and ground state.", "In our tests on compounds of Rh, Ir, Pd, Pt or Au with oxygen or a halogen, so narrow a gap in r²SCAN+rVV10 was typically 45 to 65% narrower than HSE06's, which may itself be too wide."]}, "run_times": {"this_property": ["Our DFT code, r²SCAN+rVV10 single point with density of states (12 atoms, 100 k-points, 720-point k-mesh for the density of states): 72 s on 16 vCPUs (Intel Xeon)."]}}